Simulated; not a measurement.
{"formula": "Hf3CoNi2", "space_group": "P4/mmm", "property": "magnetocrystalline anisotropy and orbital moments", "method": {"name": "r²SCAN with spin–orbit coupling, in the projected form, by second variation, summed by tetrahedra", "program": "dft", "known_error": "On 20 ferromagnetic metals in our tests, given their measured structures and orders, it had the measured easy direction for 16 and the anisotropy constant within a factor of two for 10, but another order can reverse its sign. r²SCAN has no unique form for spins that can tilt. On 60 random magnets with small cells, in the DFT code but with smearing, older PAW data and coarser k-meshes, the spin–orbit part in its multicollinear form, which we trust less, differed from the projected form's by a median of 21%, and had the other sign for 6. In the projected form, second variation came within 10% of self-consistent runs for 56 of the 58 of those that had both."}, "notes": ["With so heavy an element, second variation can be a third off a self-consistent result.", "The anisotropy is for 0 K, and includes the dipolar energy. We haven't tested the orbital moments against measurements.", "An element's sites are numbered as they come in the structure.", "The remaining notes are on the crystal's structure and ground state.", "r²SCAN puts the magnetic metals Cr, Fe and Co too low in energy beside many of their compounds, so one that has been made can seem unstable, most of all where that element is among its competing phases.", "r²SCAN can give a metal moments that are too large, or that the real one lacks, and can choose the wrong order."], "values": {"anisotropy_constant_MJ_per_m3": 0.91, "anisotropy_energy_meV_per_magnetic_atom": 0.54, "easy_axis": "c", "direction_is_clear_of_the_k_point_error": true, "spin_magnetisation_T": 0.1, "orbital_moments_μB": {"spins along c": {"Hf1": -0.001, "Hf2": -0.01, "Co": 0.062, "Ni": 0.004}, "spins along a": {"Hf1": -0.003, "Hf2": -0.005, "Co": 0.067, "Ni": 0.01}}}, "structure": {"cell": {"a": 3.15, "c": 9.563}, "sites": [["Hf", "1a", 0, 0, 0], ["Hf", "2g", 0, 0, 0.3337], ["Co", "1d", 0.5, 0.5, 0.5], ["Ni", "2h", 0.5, 0.5, 0.1695]], "relaxed_in": "r²SCAN", "starting_structure": "a calculated one from the Alexandria database"}, "ground_state": {"method": "r²SCAN", "program": "dft", "energy_above_hull_meV_per_atom": 82, "magnetic_order": "ferromagnetic"}, "notes_on_the_results": {"notes": ["Spin–orbit coupling is added to the collinear state by second variation. In r²SCAN the spin moments within atomic spheres are Hf2 −0.09, Co 1.47, Ni −0.08 μB.", "The easy axis is c. Spins at right angles to it, along a, cost 0.54 meV per magnetic atom more, so K = 0.91 MJ/m³, to within about 0.03 from the k-points and how they are summed.", "In meV per magnetic atom, the energy along a less that along c is made of +0.53 from spin–orbit coupling in second variation with smearing, +0.03 from removing the smearing and −0.01 from the dipolar fields between the atoms (without a sample's shape). Half the change in each element's spin–orbit energy is Hf +0.47, Co −0.04, Ni +0.01. That splits what two elements cause together equally between them, and would add up to the first part if second order were exact.", "Orbital moments are means over a site's atoms, projected on orthogonalised (Löwdin) atomic orbitals, in second variation, and positive where parallel to the atom's spin.", "The anisotropy field 2|K|/M would be 22.5 T and the hardness 10.53, but no field, magnetic hardness or energy product is given as a value where μ₀M is under 0.2 T.", "The dipolar part is summed over the spin density of the run without spin–orbit coupling. It leaves out each atom's field on itself, taking an atom to be all the points that lie nearest to it.", "In its projected form, r²SCAN sees the spin density only along the direction that is being tested, so a tilt of the spins away from that direction has no exchange field.", "The finest k-mesh has 11,664 points. The directions' energies are summed on it by tetrahedra, which have no smearing but converge more slowly with the k-mesh. The density, the spin and orbital moments and the elements' shares have a Gaussian smearing of 0.1 eV. The PAW data and the cutoff, of 561 eV, are the defaults of the DFT code."]}, "run_times": {"this_property": ["r²SCAN single point (6 atoms, 432 k-points, spin-polarised): 24 s on 4 vCPUs (Intel Xeon).", "NumPy and SciPy, dipolar sum over the spin density: 4 s on 4 vCPUs (Intel Xeon).", "r²SCAN single point with force-theorem magnetic anisotropy, continued from the converged state, 2 runs (6 atoms, 432 k-points, spin-polarised): 3.2 min (3,456-point k-mesh for the non-self-consistent bands) and 6.3 min (11,664-point k-mesh for the non-self-consistent bands) on 4 vCPUs (Intel Xeon).", "Together these used 40 vCPU-minutes."]}}